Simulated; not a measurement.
{"formula": "Ag2P2O7", "space_group": "C2/m", "property": "electric field gradients and quadrupole couplings", "method": {"name": "r²SCAN", "program": "dft", "known_error": "In our tests on 74 crystals, none a known magnet or with a U, 83 quadrupole couplings lay typically 10% from the measured ones, but small ones can be far off, and in four salts with nearly degenerate d orbitals Fe's Mössbauer splittings were mostly 1.6 to 3 times too large."}, "notes": ["The gradients are for atoms at rest. Vzz is the tensor's principal value of largest size. A coupling is the size of eQVzz/h, for the isotope's tabulated quadrupole moment Q (Stone, IAEA, INDC(NDS)-0833, 2021). A site's number counts its element's sites in the structure's order.", "The gradients are those of the magnetic state, whose order, uneven filling of the orbitals or slight distortion can give a site a gradient or an asymmetry that the structure's symmetry forbids. Where it makes a site's atoms differ, the largest is given. An NQR line leaves out the hyperfine field of that order, which would split it.", "The remaining notes are on the crystal's structure and ground state.", "r²SCAN can choose the wrong magnetic order, or give one to a crystal that really has none."], "caution": "The crystal's structure or ground state is in some doubt; see the notes after the results.", "structure": {"cell": {"a": 7.205, "b": 8.866, "c": 4.581, "beta": 107.91}, "sites": [["Ag", "4g", 0, 0.3053, 0], ["P", "4i", 0.1974, 0, 0.4163], ["O", "2c", 0, 0, 0.5], ["O", "4i", 0.3638, 0, 0.7247], ["O", "8j", 0.207, 0.1434, 0.2423]], "relaxed_in": "r²SCAN", "starting_structure": "a guess, made by putting other elements into another crystal's structure, and relaxing or resizing it with learned potentials"}, "values": {"sites": {"Ag": {"Vzz_1e21_V_per_m2": -9.74, "asymmetry": 0.36}, "P": {"Vzz_1e21_V_per_m2": 6.24, "asymmetry": 0.35}, "O1": {"Vzz_1e21_V_per_m2": 15.8, "asymmetry": 0.01, "Vzz_axis": "towards a neighbouring P", "isotope": "17O", "quadrupole_coupling_size_MHz": 9.78, "highest_NQR_line_MHz": 2.93}, "O2": {"Vzz_1e21_V_per_m2": -10.3, "asymmetry": 0.44, "Vzz_axis": "at 89° to its shortest bond (to P)", "isotope": "17O", "quadrupole_coupling_size_MHz": 6.4, "highest_NQR_line_MHz": 1.85}, "O3": {"Vzz_1e21_V_per_m2": 9.76, "asymmetry": 0.68, "Vzz_axis": "at 17° to its shortest bond (to P)", "isotope": "17O", "quadrupole_coupling_size_MHz": 6.04, "highest_NQR_line_MHz": 1.69}}}, "ground_state": {"method": "r²SCAN", "program": "dft", "energy_above_hull_meV_per_atom": 9, "magnetic_order": "antiferromagnetic"}, "notes_on_the_results": {"notes": ["By Löwdin's projections, O1's p orbital along the axis of Vzz holds 1.49 electrons, and the two across it 1.84 each on average; O2's p orbital along the axis of Vzz holds 1.84 electrons, and the two across it 1.61 each on average; O3's p orbital along the axis of Vzz holds 1.55 electrons, and the two across it 1.77 each on average. These counts move charge from anions to cations, so they compare only between sites with like neighbours, and to about 0.03 electron. In our tests such counts followed large changes of a gradient, but not always those of about 10%.", "The remaining notes are on the crystal's structure and ground state.", "The crystal's relaxation began in space group C2/c with 22 atoms in the primitive cell, and ended within 0.03 Å of the higher symmetry of space group C2/m.", "The crystal lies 9 meV per atom above another structure of this formula, one built by analogy with a form of Pd₂P₂O₇, in space group C2/c.", "Without a U, the gap in r²SCAN of a compound with moments on an open d shell can be several times too narrow."]}, "run_times": {"this_property": ["r²SCAN single point with electric field gradients (44 atoms, 72 k-points, spin-polarised): 41 s on 16 vCPUs (AMD EPYC).", "r²SCAN single point (44 atoms, 72 k-points, spin-polarised): 52 s on 16 vCPUs (AMD EPYC).", "Together these used 25 vCPU-minutes."]}}